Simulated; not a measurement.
{"formula": "MgRh2PtB", "space_group": "P4/mmm", "property": "orbital make-up of the electronic states", "method": {"name": "r²SCAN, with Löwdin's projections of the states", "program": "our DFT code", "known_error": "In our tests on 61 crystals, our DFT code and VASP agreed within 0.05 eV on a centre and 1 point on a share nine times in ten, but another choice of orbitals often changes a share by 10 to 60% of itself, and typically moves a centre by 0.1 eV, or by 0.3 for an early metal's d and 0.7 for a metal's p."}, "notes": ["Our DFT code projects the states on free atoms' orbitals, made orthogonal by Löwdin's method, and our own script averages over energy, so counts and shares are approximate.", "A shell's centre is the mean energy of the middle 80% of its filled states, over all its element's atoms, and its marks are the means around their 10% and 90% points. Its count includes its share of the bonds, so a formally empty shell has one too.", "Energies are from the Fermi level, and states are counted down to −12 eV, or −17 for B 2p. A shell may have gaps between its marks, so its centre is a mean and needn't be a level. Weight in a distant band can pull a mark far out, and the centre too.", "Densities of states are of both spins, and are converged to about 5%, except beside narrow peaks and in dips. Those at the Fermi level are averaged over about 0.1 eV, so beside a steep edge they take in its tail.", "The rest of the states lies in shells that aren't named, such as most elements' outer s, or in no orbital, as between the atoms. Most metals' empty p shells aren't projected on, so their neighbours' counts and shares take in part of that weight.", "These states are calculated without spin–orbit coupling, which would split Pt 5d."], "caution": "The crystal's structure or ground state is in some doubt; see the notes after the results.", "structure": {"cell": {"a": 4.094, "c": 4.108}, "sites": [["Mg", "1a", 0, 0, 0], ["Rh", "2e", 0, 0.5, 0.5], ["Pt", "1c", 0.5, 0.5, 0], ["B", "1d", 0.5, 0.5, 0.5]], "relaxed_in": "r²SCAN", "starting_structure": "a calculated one from the Alexandria database"}, "values": {"filled_shells": {"Rh 4d": {"electrons_per_atom": 8.4, "centre_eV": -2.37, "lower_mark_eV": -5.3, "upper_mark_eV": -0.6}, "Pt 5d": {"electrons_per_atom": 8.9, "centre_eV": -3.71, "lower_mark_eV": -6.0, "upper_mark_eV": -1.3}, "B 2p": {"electrons_per_atom": 2.5, "centre_eV": -4.87, "lower_mark_eV": -7.2, "upper_mark_eV": -1.3}}, "states_at_the_fermi_level_per_eV_per_atom": 0.69, "mean_states_per_eV_per_atom_in_ranges_from_the_fermi_level": {"−1.5 to 0 eV": 1.03, "−0.3 to 0 eV": 0.71, "0 to 0.3 eV": 0.55, "0 to 1.5 eV": 0.27}, "shares_at_the_fermi_level_percent": {"Rh 4d": 71, "Pt 5d": 21, "B 2p": 1, "the rest": 7}, "states_at_the_fermi_level_per_eV_per_atom_of_its_element": {"Rh 4d": 1.22, "Pt 5d": 0.72, "B 2p": 0.039}}, "ground_state": {"method": "r²SCAN", "program": "our DFT code", "energy_above_hull_meV_per_atom": 55, "magnetic_order": "ferromagnetic", "kind_of_order_is_decided_in_this_method": false}, "notes_on_the_results": {"notes": ["Within 1.5 eV of the Fermi level the density of states, per eV and atom and averaged over about 0.1 eV, is highest (1.33) at −1.40 eV. Within 1.5 eV of the Fermi level it is lowest (0.042) at +0.65 eV.", "The remaining notes are on the crystal's structure and ground state.", "The magnetic order is undecided, since the lowest states are too close to rank with confidence. DFT often gives a metal weak moments that the real one lacks, so this one's may not be real."]}, "run_times": {"this_property": ["Our DFT code, r²SCAN single point with density of states (5 atoms, 9×9×9 k-mesh, 16×16×16 k-mesh for the density of states, spin-polarised): 19 s on 16 vCPUs (AMD EPYC)."]}}